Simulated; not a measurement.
{"formula": "CaPdSi", "space_group": "Imm2", "property": "optical response and colour of a metal", "method": {"name": "r²SCAN", "program": "dft", "known_error": "In our tests on 21 metals, its reflectance near 633 nm missed the measured one by 4 percentage points in the median, but by 19 to 28 in copper, TiN and AuAl₂, and in an earlier test by 38 in VN."}, "notes": ["The spectrum is that of independent particles, without local fields or spin–orbit coupling. The free electrons' damping isn't calculated, but taken as 0.1 eV. The transitions between bands are smeared by 0.1 eV, and their lifetimes, which would smooth peaks and dips, are left out.", "A reflectance is a flat surface's at normal incidence, and the colour is that of its mirror reflection in daylight. They and ε are means over polarisations. The film is free-standing and has that mean ε, and the sunlight is AM1.5G. The sphere is far smaller than the wavelength, and a value for a range is a mean over photon energy. The dip is the lowest clear local minimum from 390 to 750 nm, and its place is only rough.", "The lowest plasmon is taken as the first energy at which ε₁ rises through zero with an ε₂ under 2, or under 5 if that zero is sharp. The strongest peak of energy loss can lie far higher. Over 8 eV ε₁ often grazes zero, so the plasmon can be many eV wide, and another zero could have counted. Its energy hasn't been tested against measurement."], "caution": "The crystal's structure or ground state is in some doubt; see the notes after the results.", "values": {"unscreened_plasma_energy_of_free_electrons_eV": 4.09, "least_unscreened_plasma_energy_over_polarisations_eV": 2.75, "polarisation_of_plasmon_and_onset": "along a", "lowest_plasmon_eV": 14.39, "interband_onset_eV": null, "reflectance_percent": {"450 nm": 42, "550 nm": 50, "633 nm": 52, "650 nm": 51}, "permittivity_at_633_nm": {"ε1": 5.0, "ε2": 18}, "dip_in_reflectance": {"wavelength_nm": 420, "reflectance_percent": 41}, "interband_ε2": {"0.5 eV": 35, "0.75 eV": 18, "1 eV": 15, "1.25 eV": 13, "1.5 eV": 11, "2 eV": 18, "3 eV": 10, "5 eV": 6.6}, "colour_CIELAB": {"L*": 77, "a*": -1, "b*": 9, "C*": 9}, "sunlight_absorbed_by_an_opaque_piece_percent": 47, "daylight_through_a_10_nm_film_percent": 27, "width_of_hyperbolic_range_eV": 0.51, "absorption_of_a_small_sphere_in_water_um2_per_um3": {"400 to 700 nm": 19, "700 to 1350 nm": 7.3}, "mean_interband_ε2_from_800_to_2500_nm": 17}, "structure": {"cell": {"a": 4.323, "b": 7.164, "c": 7.36}, "sites": [["Ca", "2a", 0, 0, 0], ["Ca", "2b", 0, 0.5, 0.1073], ["Pd", "4d", 0, 0.2054, 0.3932], ["Si", "4d", 0, 0.3239, 0.7207]], "relaxed_in": "r²SCAN", "starting_structure": "a calculated one from the Open Quantum Materials Database"}, "ground_state": {"method": "r²SCAN", "program": "dft", "energy_above_hull_meV_per_atom": 24, "magnetic_order": "none"}, "notes_on_the_results": {"notes": ["The free electrons' plasma energy is 4.09 eV (5.6 along a, 2.8 along b and 3.4 along c). The plasmon is given for light polarised along a, where the crystal conducts best. That polarisation's ε₁ first rises through zero at 1.63 eV, but with an ε₂ of 8.1 that is too damped to count as a plasmon. The lowest zero that is sharp, or has little loss, is the plasmon at 14.39 eV.", "Up to 8 eV, the mean ε₂ of the transitions between bands has a local peak of 18 at 2.0 eV. For light polarised along a, the ε₂ of the transitions between bands is already over 1 at 0.3 eV, the lowest energy that is looked at, so no onset is given. A clear window, in which it stays under 1 just above the plasmon, is looked for only where the plasmon lies under 5 eV.", "At 633 nm, by axis, ε is −2.7 + 16i along a, 19 + 21i along b and −1.0 + 17i along c. Depending on the polarisation, it reflects 54% along a, 50% along b and 52% along c, a contrast of 3 points by the unrounded values.", "Between 0.5 and 5 eV, a small sphere of it in water absorbs with its most prominent peak at 1.56 eV, where its cross-section for each volume is 13 μm² per μm³ and ε is −2.7 + 7.4i for the polarisation that absorbs most. By 5 eV that cross-section has risen further, to 64. The sphere's plasmon needs ε₁ near −3.5 and a small ε₂.", "From 0.92 eV to 1.43 eV the crystal is hyperbolic: ε₁ is negative for one polarisation and positive for another, and in both larger in size than ε₂. The loss matters least at 1.23 eV, where ε is −17 + 12i along a, 15 + 10i along b and −7.2 + 21i along c. Its lower end is set by the positive ε₁, and just beyond it ε is 7.8 + 8.0i along b. Its upper end is set by the negative ε₁, and just beyond it ε is −7.4 + 7.5i along a.", "The remaining notes are on the crystal's structure and ground state.", "Another structure of this formula, one from the Materials Project in space group P2_1/c, lies 16 meV per atom below the crystal."]}, "run_times": {"this_property": ["r²SCAN single point with independent-particle optics (6 atoms, 540 k-points, 270-point k-mesh for the optics, 87 bands, k·p interpolation between the k-points): 72 s on 4 vCPUs (AMD EPYC)."]}}